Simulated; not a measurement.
{"subject": "Diffusion of one Mn adatom on bare wurtzite ZnO(10-10)", "series": ["Adatoms on bare wurtzite ZnO(10-10), in which the adatom changes", "Mn adatoms on bare faces of compounds and semiconductors, in which the substrate changes"], "substrate": "The cell has Zn₆₄O₆₄ and one adatom, in 12.90 × 10.39 Å at 90°, and is 24.8 Å high. The slab was cut from the bulk crystal, with 4 bilayers, of which the lowest 2 are held. Its back is bare. Its lattice constants are r²SCAN+rVV10's. The clean slab was relaxed in each semilocal method, also from one random shake, which found nothing lower by over 0.02 eV.", "method": {"r²SCAN+rVV10": "Plane-wave PAW in the DFT code, with a cutoff of 570 eV (the middle of a smooth one), 2 × 2 k-points shifted off Γ, Gaussian smearing of 0.01 eV extrapolated to zero, and a dipole correction. Spin is collinear, with a free moment. Each site and saddle is converged to 0.03 eV/Å on DFT's own forces, and each saddle's DFT curvature along its path is negative or nearly zero, unless a doubt says otherwise. Forces had an SCF tolerance of 1e-6 eV an atom, which is looser than the default. Each energy had the default, and the program's search for lower electronic states.", "rev-vdW-DF2": "Converged in the same way in the same cell, with a cutoff of 510 eV. Its points began at r²SCAN+rVV10's, and it had no search of its own for other sites or paths.", "PBEsol": "Converged in the same way in the same cell, with a cutoff of 510 eV. Its points began at r²SCAN+rVV10's, and it had no search of its own for other sites or paths.", "HSE06+D3(BJ)": "Single points on r²SCAN+rVV10's structures, at 510 eV, with the search for lower electronic states. D3 has its published weights, under which its coefficients can jump along a path, so the barriers are HSE06's without it. Only each route's highest saddle was repeated.", "search": "The learned potential PET-OMat-S v1.0.0, corrected to this case's 61 r²SCAN+rVV10 points, proposed the structures. From 18 unlike places it found 4 sites and traced 7 paths between sites. Exchange with the surface's atoms isn't covered. Every energy here is DFT's, but which sites a saddle joins, and the stability of each point in other directions, rest on that corrected potential. Further rounds let routes stop at minima beneath the surface that lie above the lowest site, but DFT converged no lower route, so the sites and routes are the earlier rounds'.", "left_out": "The energies have no zero-point or thermal part, and no spin–orbit coupling. The cell is neutral, and the surface has no defects but those named."}, "known_errors": ["Against 87 measured barriers on flat faces, mostly of metals, r²SCAN+rVV10's median error is 26% (0.08 eV), more often too high than too low, which misses our mark of 20%. Between cases that share an adatom or a substrate and differ by over 0.1 eV, it has the right order in 169 of 186 pairs, with a mean error of 47% of the mean difference. The measurements have errors too, and those of different laboratories sometimes differ severalfold. Only 9 of them aren't on metals (Ge(001), Si(001), TiO2(110), graphene), and there the median error is 31% (0.09 eV), or 26% in PBEsol.", "Against 26 measured adsorption energies of metal atoms, nearly all on metals, r²SCAN+rVV10's median error is 26% (0.53 eV; always guessing the measured median gives 15%), and it binds too strongly in 21. That misses our mark of 10%.", "A harder search from other starts, begun on another potential, was made for 19 random cases of this sort (4 slower ones, on the less symmetric faces above all, had not ended, and may do worse). It changed 1 of 18 barriers by over 0.03 eV (+0.12 eV), and 3 more had a value in only one of the searches. Rearranged structures are only met by chance, and it met one over 0.1 eV below the usual search's lowest in 4 of those cases. In one its lowest site was 0.1 eV (3%) lower.", "Thicker or wider slabs of this sort weren't tried with an adatom."], "meanings": "An adsorption energy is from the clean slab and the free atom, and is negative where the atom binds. A barrier for hopping is the highest saddle on the lowest route that was found from the adatom's lowest site to a copy of it, less that site's energy. A structure counts as rearranged, and not as a site, if an atom of the slab has left its place, or if the adatom lies over 2 Å below where it would touch the slab from above (by covalent radii).", "doubts": ["Some of these results are doubtful; see the notes after them."], "energies_eV": {"barrier for hopping, in the easiest direction": {"r²SCAN+rVV10": 0.139, "rev-vdW-DF2": 0.263, "PBEsol": 0.316, "HSE06": 0.078}, "barrier for hopping, in any other direction": {"r²SCAN+rVV10": 1.496, "rev-vdW-DF2": 1.565, "PBEsol": 1.529, "HSE06": 1.351}, "adsorption energy": {"r²SCAN+rVV10": -2.391, "rev-vdW-DF2": -2.397, "PBEsol": -2.579, "HSE06+D3(BJ)": -1.963}, "adsorption energy in the rearranged structure": {"r²SCAN+rVV10": -3.227}}, "agreement_between_methods": ["The barrier for hopping spans 0.238 eV among these 4 methods, or 120% of their mean size.", "The adsorption energy spans 0.616 eV among these 4 methods, or 26% of their mean size.", "They agree on the sign of each energy that more than one of them gives."], "rates_per_second": {"about": "At 25, 100, 250 and 400 °C, for crossing one copy of that saddle from the site that its barrier counts from, by transition-state theory with no tunnelling or recrossing. Every method takes r²SCAN+rVV10's prefactors, which treat the adatom alone, on a held slab, as a quantum harmonic oscillator. The prefactors haven't been checked against measurements, and an error of 0.1 eV in a barrier changes a rate 49-fold at 25 °C and 5.6-fold at 400 °C.", "hopping, in the easiest direction": {"prefactor": "4.1e12, 4.1e12, 4.0e12, 4.0e12 (from vibrations of 3.3, 5.2 and 6.1 THz at the site, and 3.8 and 6.7 THz across the saddle)", "note": "The barrier is under 3 kT from 100 °C in HSE06, and from 400 °C in r²SCAN+rVV10. The motion is then no longer by separate hops, and the rate is only a scale.", "r²SCAN+rVV10": "1.8e10, 5.4e10, 1.9e11, 3.7e11", "rev-vdW-DF2": "1.5e8, 1.1e9, 1.2e10, 4.3e10", "PBEsol": "1.9e7, 2.2e8, 3.7e9, 1.7e10", "HSE06": "2.0e11, 3.6e11, 7.2e11, 1.1e12", "fastest_over_slowest": "1.1e4, 1.6e3, 2.0e2, 61"}, "hopping, in any other direction": {"prefactor": "1.9e13, 1.9e13, 1.8e13, 1.8e13 (from vibrations of 3.3, 5.2 and 6.1 THz at the site, and 1.5 and 3.8 THz across the saddle)", "r²SCAN+rVV10": "9.8e-13, 1.2e-7, 7.1e-2, 1.1e2", "rev-vdW-DF2": "6.7e-14, 1.4e-8, 1.5e-2, 3.5e1", "PBEsol": "2.7e-13, 4.2e-8, 3.4e-2, 6.4e1", "HSE06": "2.8e-10, 1.1e-5, 1.8e0, 1.4e3", "fastest_over_slowest": "4.1e3, 7.8e2, 1.2e2, 40"}}, "routes_in_r²SCAN+rVV10": {"barrier for hopping, in the easiest direction": "The route runs along [1-210]. On the corrected potential the route has 6 moves, of 1.4, 0.8, 0.7, 0.7, 0.8 and 1.4 Å, and advances by (-3.2, 0.0) Å.", "barrier for hopping, in any other direction": "The route runs across [1-210]. On the corrected potential the route has 2 moves, of 1.4 and 3.9 Å, and advances by (0.0, 5.2) Å."}, "sites_and_saddles_in_r²SCAN+rVV10": {"lowest site": {"nearest_neighbours_A": "2 O at 2.03, 2 Zn at 2.71, 1 Zn at 2.72", "height_over_the_clean_slab's_outermost_atom_A": 1.44, "most_displaced_atom_of_the_slab": "Zn, by 0.34 Å", "adatom's_Bader_charge_e": 0.74, "adatom's_Hirshfeld_moment_muB": 4.86, "cell's_moment_muB": 5.0, "highest_filled_and_lowest_empty_level_at_the_sampled_k_points_from_the_vacuum_eV": {"r²SCAN+rVV10": [-4.61, -3.91], "HSE06+D3(BJ)": [-4.54, -3.55]}, "atoms_around_the_adatom_A": "Mn 0.00 0.00 0.00; O -1.47 0.32 -1.36; O 1.47 0.32 -1.36; Zn -1.51 -1.67 -1.50; Zn 1.52 -1.67 -1.51; Zn 0.00 0.95 -2.55; O 0.00 -2.33 -2.52; O 0.00 2.89 -2.44; Zn -3.17 0.88 -2.21; Zn 3.18 0.88 -2.21"}, "saddle of the hop in the easiest direction": {"energy_over_the_lowest_site_eV": 0.139, "nearest_neighbours_A": "1 O at 1.98, 1 Zn at 2.60, 1 Zn at 2.73", "height_over_the_clean_slab's_outermost_atom_A": 1.46, "most_displaced_atom_of_the_slab": "Zn, by 0.57 Å", "adatom's_Bader_charge_e": 0.67, "adatom's_Hirshfeld_moment_muB": 4.98, "cell's_moment_muB": 5.0, "highest_filled_and_lowest_empty_level_at_the_sampled_k_points_from_the_vacuum_eV": {"r²SCAN+rVV10": [-4.83, -3.91], "HSE06+D3(BJ)": [-4.91, -3.48]}, "adatom's_rough_share_of_the_motion_along_the_path": 0.8, "atoms_around_the_adatom_A": "Mn 0.00 0.00 0.00; O -0.76 -1.14 -1.43; Zn -0.78 2.14 -1.25; Zn 0.83 -0.48 -2.55; O 2.27 -1.06 -1.39; O 0.77 1.45 -2.48; Zn -2.45 -0.45 -2.28; Zn -0.83 -2.98 -1.83; O -2.40 1.49 -2.37; Zn 2.34 2.28 -1.77; Zn 2.38 -2.89 -1.78"}, "saddle of the hop in another direction": {"energy_over_the_lowest_site_eV": 1.496, "nearest_neighbours_A": "1 Zn at 2.55, 1 Zn at 2.88", "height_over_the_clean_slab's_outermost_atom_A": 1.88, "most_displaced_atom_of_the_slab": "Zn, by 0.33 Å", "adatom's_Bader_charge_e": 0.47, "adatom's_Hirshfeld_moment_muB": 5.11, "cell's_moment_muB": 5.0, "highest_filled_and_lowest_empty_level_at_the_sampled_k_points_from_the_vacuum_eV": {"r²SCAN+rVV10": [-4.77, -3.71], "HSE06+D3(BJ)": [-5.02, -3.27]}, "adatom's_rough_share_of_the_motion_along_the_path": 0.9, "atoms_around_the_adatom_A": "Mn 0.00 0.00 0.00; Zn 1.66 0.33 -1.91; Zn -1.66 0.38 -2.32; O 0.01 -0.39 -2.86; O -1.59 2.16 -1.83; O 1.61 2.21 -1.89; Zn 0.02 -2.35 -2.72; O -1.60 -2.93 -1.86; O 1.60 -3.01 -1.86; Zn 0.01 2.79 -2.71"}, "other site 1": {"energy_over_the_lowest_site_eV": 0.067, "nearest_neighbours_A": "1 O at 2.04, 1 O at 2.19, 1 Zn at 2.56, 1 Zn at 2.73", "height_over_the_clean_slab's_outermost_atom_A": 1.26, "most_displaced_atom_of_the_slab": "Zn, by 0.59 Å", "adatom's_Bader_charge_e": 0.8, "adatom's_Hirshfeld_moment_muB": 4.93, "cell's_moment_muB": 5.0, "highest_filled_and_lowest_empty_level_at_the_sampled_k_points_from_the_vacuum_eV": {"r²SCAN+rVV10": [-4.6, -3.9]}, "atoms_around_the_adatom_A": "Mn 0.00 0.00 0.00; O -1.26 -1.02 -1.24; O 1.62 -0.93 -1.15; Zn 0.22 -0.41 -2.51; Zn -1.26 2.18 -1.05; O 0.24 1.50 -2.32; Zn 1.75 2.34 -1.47; Zn -1.40 -2.87 -1.62; Zn -2.99 -0.37 -2.03; Zn 1.79 -2.77 -1.57; O -2.92 1.56 -2.12; Zn 3.38 -0.38 -2.00"}, "other site 2": {"energy_over_the_lowest_site_eV": 0.11, "nearest_neighbours_A": "1 O at 1.96, 1 Zn at 2.58", "height_over_the_clean_slab's_outermost_atom_A": 1.63, "most_displaced_atom_of_the_slab": "Zn, by 0.55 Å", "adatom's_Bader_charge_e": 0.61, "adatom's_Hirshfeld_moment_muB": 5.01, "cell's_moment_muB": 5.0, "highest_filled_and_lowest_empty_level_at_the_sampled_k_points_from_the_vacuum_eV": {"r²SCAN+rVV10": [-4.91, -3.85]}, "atoms_around_the_adatom_A": "Mn 0.00 0.00 0.00; O 0.02 -1.18 -1.57; Zn 0.02 2.13 -1.44; Zn -1.63 -0.48 -2.54; Zn 1.67 -0.48 -2.54; O -1.57 1.45 -2.59; O 1.60 1.45 -2.59; Zn 0.02 -3.03 -1.99; O -3.17 -1.14 -1.61; O 3.20 -1.14 -1.61"}, "rearranged structure": {"energy_over_the_lowest_site_eV": -0.836, "nearest_neighbours_A": "1 O at 1.97, 1 O at 2.01, 1 O at 2.07, 1 O at 2.08, 1 Zn at 2.96", "height_over_the_clean_slab's_outermost_atom_A": -0.82, "most_displaced_atom_of_the_slab": "Zn, by 2.97 Å, with its neighbours 1 O at 1.99, 1 Zn at 2.42, 1 Zn at 2.94, 1 Mn at 2.96 Å", "adatom's_Bader_charge_e": 1.42, "adatom's_Hirshfeld_moment_muB": 4.44, "cell's_moment_muB": 5.0, "highest_filled_and_lowest_empty_level_at_the_sampled_k_points_from_the_vacuum_eV": {"r²SCAN+rVV10": [-4.97, -3.99]}, "atoms_around_the_adatom_A": "Mn 0.00 0.00 0.00; O 1.63 -0.69 0.86; O 0.00 2.01 -0.12; O 0.01 -0.70 -1.95; O -1.67 -0.76 0.98; Zn -1.68 0.69 2.33; Zn 1.64 -2.50 0.49; Zn -1.61 -2.59 0.52; Zn -3.24 -0.03 -0.05; Zn 3.24 -0.05 0.03; Zn 1.63 2.77 0.49; Zn -1.59 2.68 0.96; Zn -0.01 2.58 -2.01; Zn -1.59 -0.06 -2.87; Zn 1.63 -0.06 -2.86; O 0.02 -3.29 -0.14; Zn 0.02 -2.66 -2.06; O -3.15 1.92 -0.13; O 3.24 1.92 -0.12; O -3.19 -0.70 -1.93; O 3.24 -0.67 -1.93; O -1.58 1.91 -2.94; O 1.61 1.92 -2.92"}}, "clean_surface": {"band_edges_on_a_Γ_centred_2x2_mesh_from_the_vacuum_eV": {"r²SCAN+rVV10": [-5.91, -4.65], "HSE06+D3(BJ)": [-6.7, -4.17]}, "the_same_at_the_k_points_of_the_adatom's_runs,_which_can_miss_the_edges": {"r²SCAN+rVV10": [-6.07, -4.2], "HSE06+D3(BJ)": [-6.86, -3.74]}}, "free_atom": {"moment_muB": {"r²SCAN+rVV10": 5.0, "rev-vdW-DF2": 5.0, "PBEsol": 5.0, "HSE06+D3(BJ)": 5.0}}, "notes_on_the_results": {"doubts": ["The search in r²SCAN+rVV10 ended with a site or path that DFT hadn't converged and that might change a barrier.", "The search met a structure in which the atom has gone beneath the surface, or displaced or reacted with its atoms, and which is 0.84 eV lower in r²SCAN+rVV10. So any barriers are those of a metastable adatom, and the barrier to that structure, which wasn't calculated, may be lower."]}, "run_times": ["r²SCAN+rVV10 relaxation of a clean slab (128 atoms): 177 s on 16 vCPUs (AMD EPYC).", "search for sites and paths on the learned potential PET-OMat-S v1.0.0 (129 atoms): 339 s on 16 vCPUs (AMD EPYC).", "r²SCAN+rVV10 single points that steer the search in the DFT code, 14 runs (129 atoms): 14 to 28 s each on one H100.", "search for sites and paths on the learned potential PET-OMat-S v1.0.0, corrected to the DFT points so far, 9 runs (129 atoms): 139 to 504 s each on 16 vCPUs (AMD EPYC, Intel Xeon).", "r²SCAN+rVV10 points that settle a minimum, and its search for lower states, in the DFT code, 5 runs (129 atoms): 40 to 76 s each on one H100.", "r²SCAN+rVV10 points that settle a saddle, and its search for lower states, in the DFT code, 5 runs (129 atoms): 44 to 80 s each on one H100.", "r²SCAN+rVV10 single point of a clean slab, with the search for lower states, in the DFT code (128 atoms): 124 s on 16 vCPUs (AMD EPYC).", "r²SCAN+rVV10 states of a free atom in the DFT code (1 atoms): 38 s on 8 vCPUs (AMD EPYC).", "r²SCAN+rVV10 single point of a clean slab, for its band edges, in the DFT code (128 atoms): 7 s on one H200.", "r²SCAN+rVV10 single points for the adatom's vibrations in the DFT code, 3 runs (129 atoms): 32 to 39 s each on one H100.", "rev-vdW-DF2 relaxation of a clean slab, 2 runs (128 atoms): 33 to 136 s each on 16 vCPUs (AMD EPYC).", "rev-vdW-DF2 single point of a clean slab, with the search for lower states, in the DFT code (128 atoms): 88 s on 16 vCPUs (AMD EPYC).", "rev-vdW-DF2 states of a free atom in the DFT code (1 atoms): 78 s on 8 vCPUs (Intel Xeon).", "rev-vdW-DF2 points that settle a minimum, and its search for lower states, in the DFT code, 3 runs (129 atoms): 33 to 51 s each on one H100.", "rev-vdW-DF2 points that settle a saddle, and its search for lower states, in the DFT code, 3 runs (129 atoms): 46 to 62 s each on one H100.", "PBEsol relaxation of a clean slab, 2 runs (128 atoms): 18 to 107 s each on 16 vCPUs (AMD EPYC).", "PBEsol single point of a clean slab, with the search for lower states, in the DFT code (128 atoms): 101 s on 16 vCPUs (AMD EPYC).", "PBEsol states of a free atom in the DFT code (1 atoms): 24 s on 8 vCPUs (Intel Xeon).", "PBEsol points that settle a minimum, and its search for lower states, in the DFT code, 3 runs (129 atoms): 34 to 55 s each on one H100.", "PBEsol points that settle a saddle, and its search for lower states, in the DFT code, 3 runs (129 atoms): 59 to 67 s each on one H100.", "HSE06+D3(BJ) single point of a clean slab, with the search for lower states, in the DFT code (128 atoms): 51 s on one H200.", "HSE06+D3(BJ) states of a free atom in the DFT code (1 atoms): 58 s on 8 vCPUs (Intel Xeon).", "HSE06+D3(BJ) single point of a clean slab, for its band edges, in the DFT code (128 atoms): 11 s on one H200.", "HSE06+D3(BJ) single points, with the search for lower states, in the DFT code (129 atoms): 221 s on one H100."]}